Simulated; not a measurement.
{"formula": "NbCr2", "space_group": "P6_3/mmc", "property": "plasma frequency and Fermi velocity", "method": {"name": "r²SCAN", "program": "The DFT code and BoltzTraP2 26.3.1", "known_error": "In our tests on 28 metals, its plasma frequencies missed the measured ones by 13% in the median and were mostly too high, most of all in the magnets Fe and FeSn, at 1.7 and 2.6 times the measured."}, "notes": ["BoltzTraP2 interpolated the bands from 720 irreducible k-points. The sums over the Fermi surface are at 300 K, without spin–orbit coupling, averaged over magnetic domains. The plasma frequency is Drude's, unscreened. All electrons are taken to have one mean free path λ, which isn't calculated. Correlations that make electrons heavier are left out.", "These are the figures of the magnetic order that is given, and can change much with that order.", "The remaining notes are on the crystal's structure and ground state.", "r²SCAN puts the magnetic metals Cr, Fe and Co too low in energy beside many of their compounds, so one that has been made can seem unstable, most of all where that element is among its competing phases."], "caution": "The crystal's structure or ground state is in some doubt; see the notes after the results.", "values": {"plasma_frequency_eV": 2.39, "rms_fermi_velocity_1e5_m_per_s": 1.82, "resistivity_times_mean_free_path_1e-16_ohm_m2": 16.8, "lowest_plasma_frequency_eV": 2.31, "highest_plasma_frequency_eV": 2.55, "resistivity_times_mean_free_path_along_best_axis_1e-16_ohm_m2": 13.4, "resistivity_times_mean_free_path_along_worst_axis_1e-16_ohm_m2": 19.3}, "structure": {"cell": {"a": 4.876, "c": 8.056}, "sites": [["Nb", "4f", "1/3", "2/3", 0.0595], ["Cr", "2a", 0, 0, 0], ["Cr", "6h", 0.8302, 0.6604, 0.25]], "relaxed_in": "r²SCAN", "starting_structure": "a calculated one from the Materials Project"}, "ground_state": {"method": "r²SCAN", "program": "dft", "energy_above_hull_meV_per_atom": 168, "magnetic_order": "antiferromagnetic", "kind_of_order_is_decided_in_this_method": false}, "notes_on_the_results": {"notes": ["The plasma frequency is 2.31 eV in the ab plane and 2.55 along c, with a root mean square of 2.39.", "The resistivity times λ is 19.3 × 10⁻¹⁶ Ω m² in the ab plane and 13.4 along c, with a harmonic mean of 16.8.", "The remaining notes are on the crystal's structure and ground state.", "Another structure of this formula, a measured one (COD 1524739) in space group Fd-3m, lies 17 meV per atom below the crystal.", "The magnetic order is undecided, since the lowest states are too close to rank with confidence. DFT often gives a metal weak moments that the real one lacks, so this one's may not be real."]}, "run_times": {"this_property": ["r²SCAN single point with band energies, 13 runs (24 atoms, 300 k-points, spin-polarised): from 1.7 min to 2.8 min (both of those: bands at 160 k-points) on 16 vCPUs (AMD EPYC), summing to 27 min.", "BoltzTraP2, band interpolation and Boltzmann transport, 4 runs (24 atoms): from 7 s (40 bands, 52 irreducible k-points) to 12 s (40 bands, 720 irreducible k-points) on 4 vCPUs (AMD EPYC), summing to 36 s.", "Together these used 7.2 vCPU-hours."]}}